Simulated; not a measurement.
{"formula": "FePO4", "space_group": "Pc", "property": "relaxed structure and formation energy", "method": {"name": "r²SCAN+U (U = 2.5 eV on Fe)", "program": "dft", "known_error": "On oxides and halides with a U in our tests, it missed measured formation enthalpies by 0.03 eV per atom and volumes by 1% on average. Its competing phases and elements may have used any of our builds. Put on one zero, their energies agreed within 0.13 meV per atom in nine of ten, but about one magnetic run in fifty ended in another state."}, "notes": ["A learned potential took the relaxation's first steps, and DFT finished it. No distortion of lower symmetry was looked for, except any that an order of spins or orbitals brings, so the crystal may be unstable against one.", "The hull is built from a list of measured and predicted phases of these elements, in the same method. Most of those were relaxed by a learned potential and then loosely by DFT, which in a few left the potential's cell as it was.", "The energies of the metals with a U, and of O₂, F₂ and Cl₂, each have a shift that is fitted to measured formation enthalpies.", "A label such as Fe1 counts that element's sites, in the structure's order.", "The formation energy is relative to Fe's fitted energy, black P (measured enthalpies usually start from red P or else from white P, which lies higher) and O₂'s fitted energy.", "Its gap is called direct or indirect in the zone of the magnetic cell, which is twice as large as the crystal's primitive cell and folds its bands.", "In our tests on oxides, the gap in r²SCAN with a U missed measured ones by 0.5 eV on average, and was about as often too wide as too narrow.", "r²SCAN+U can choose the wrong magnetic order, or give one to a crystal that really has none."], "caution": "Some of these results are doubtful; see the notes after them.", "structure": {"cell": {"a": 8.527, "b": 4.959, "c": 8.916, "beta": 94.17}, "sites": [["Fe", "2a", 0, 0.1074, 0], ["Fe", "2a", 0.4966, 0.3761, 0.2303], ["P", "2a", 0.3723, 0.1033, 0.5414], ["P", "2a", 0.8713, 0.3977, 0.3096], ["O", "2a", 0.2122, 0.0351, 0.04], ["O", "2a", 0.3792, 0.3266, 0.6605], ["O", "2a", 0.3954, 0.2239, 0.3872], ["O", "2a", 0.5005, 0.1095, 0.0805], ["O", "2a", 0.6998, 0.4914, 0.2877], ["O", "2a", 0.8879, 0.2043, 0.4444], ["O", "2a", 0.9191, 0.2544, 0.1687], ["O", "2a", 0.9767, 0.3549, 0.8407]], "relaxed_in": "r²SCAN+U (U = 2.5 eV on Fe)", "before_relaxation": {"source": "a calculated one from the Alexandria database", "space_group": "Pc", "cell": {"a": 8.555, "b": 5.058, "c": 9.232, "beta": 95.57}, "sites": [["Fe", "2a", 0, 0.1208, 0], ["Fe", "2a", 0.4965, 0.3623, 0.224], ["P", "2a", 0.3719, 0.1231, 0.5348], ["P", "2a", 0.874, 0.3717, 0.3095], ["O", "2a", 0.2086, 0.0062, 0.0238], ["O", "2a", 0.3761, 0.3496, 0.6475], ["O", "2a", 0.4053, 0.2328, 0.3857], ["O", "2a", 0.497, 0.089, 0.0839], ["O", "2a", 0.7052, 0.474, 0.2695], ["O", "2a", 0.8712, 0.1655, 0.4334], ["O", "2a", 0.9395, 0.2424, 0.1773], ["O", "2a", 0.9805, 0.3926, 0.8596]]}}, "values": {"formation_energy_eV_per_atom": -2.163, "energy_above_hull_meV_per_atom": 34, "band_gap_eV": 3.19, "gap_is_direct": true, "least_direct_gap_eV": 3.19, "density_g_per_cm3": 2.66, "volume_Å3_per_atom": 15.67, "magnetic_order": "antiferromagnetic", "kind_of_order_is_decided_in_this_method": true, "net_moment_μB_per_formula_unit": 0.0, "dimensions_of_bonding": 3, "is_polar": true, "nearest_neighbours_Å": {"P–O": 1.52, "Fe–O": 1.85}, "neighbours": {"Fe1 and Fe2": "4 O at 1.85 to 1.88 Å [FeO₄ tetrahedron, angles 106 to 113°]", "P1 and P2": "4 O at 1.52 to 1.54 Å", "O1, O2, O3, O4, O5, O6, O7 and O8": "1 P at 1.52 to 1.54 Å and 1 Fe at 1.85 to 1.88 Å (P–O–Fe 126 to 173°)"}, "lowest_mixture_of_other_formulas": [{"formula": "Fe4(P2O7)3", "space_group": "P2_1/c", "share_of_atoms": 0.646, "formation_energy_eV_per_atom": -2.243, "structure_is_from": "the Materials Project"}, {"formula": "Fe4O3(PO4)2", "space_group": "P-1", "share_of_atoms": 0.354, "formation_energy_eV_per_atom": -2.043, "structure_is_by_analogy": true}], "energy_above_that_mixture_meV_per_atom": 8}, "measured": ["Measured on FePO4 (phase not stated): density 3.04 g/cm³.", "Measured on FePO4 (α, trigonal, P3121): density 3.02 g/cm³.", "Measured on FePO4 (phase not stated): formation enthalpy -299.6 kcal/mol (298 K).", "Measured on FePO4 (heterosite, Pnma): formation enthalpy -299.6 kcal/mol.", "Measured on FePO4 (P3121): volume 13.94 Å³/atom (diffraction).", "Measured on FePO4 (P3121): volume 13.66 Å³/atom (293 K, diffraction)."], "notes_on_the_results": {"notes": ["Through its 4 O, each Fe shares corners with 4 P. Through its 4 O, each P shares corners with 4 Fe.", "The crystal lies 34 meV per atom above another structure of this formula, one from the Materials Project in space group P-1. That structure has a formation energy of −2.197 eV per atom and 13.0 Å³ per atom, and is listed with 12 atoms in its primitive cell. On its own mesh of k-points, that structure's gap is 2.9 eV in r²SCAN+U (a full calculation may find another magnetic order, and a gap that differs by about 1 eV).", "Another structure of this formula, a measured one (COD 1518115) in space group P3_121, lies 17 meV per atom below the crystal.", "Occupations of the d shells' natural orbitals, out of 1 for each spin, with U = 2.5 eV on Fe: Fe1, majority 0.99 × 5 and minority 0.21, 0.18, 0.14, 0.13, 0.12; Fe2, majority 0.99 × 5 and minority 0.20, 0.19, 0.16, 0.13, 0.10."]}, "run_times": {"relaxation_and_ground_state": ["The learned potential PET-OMat, first guess at the structure, which DFT may not use (24 atoms): 8 s on 4 vCPUs (AMD EPYC).", "r²SCAN+U single point, 7 runs (24 atoms): from 21 s (18 k-points, light settings) to 62 s (24 k-points, spin-polarised) on 4 vCPUs (Intel Xeon), summing to 4.5 min.", "r²SCAN+U single point, 18 runs (spin-polarised): from 11 s (48 atoms, 8 k-points, light settings) to 86 s (48 atoms, 60 k-points) on 16 vCPUs (Intel Xeon), summing to 7.2 min.", "r²SCAN+U relaxation (24 atoms, 24 k-points, spin-polarised, 10 steps): 40 s on 16 vCPUs (Intel Xeon).", "r²SCAN+U single point with band energies, 2 runs (48 atoms, 60 k-points, spin-polarised): 3.3 min (bands at 48 k-points) and 3.8 min (bands at 43 k-points) on 16 vCPUs (Intel Xeon).", "Together these used 4.3 vCPU-hours."]}}